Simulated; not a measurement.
{"subject": "Diffusion of H along the coincidence interface of W(110) with N-terminated TiN(111)", "series": ["Solutes and the host's own atoms diffusing along the coincidence interface of W(110) with N-terminated TiN(111), in which the moving element changes", "Diffusion of H along interfaces of W (bcc), in which the liner or cap changes"], "method": "Plane-wave PAW r²SCAN, at a cutoff of 510 eV, with no spin–orbit coupling, zero-point energy, tunnelling or entropy. The periodic cell has 174 sites and one defect, 7.8 Å from its images. Its size is fixed, as are the atoms at its second interface, 12.5 Å away through the W and 8.9 Å on the other side. The perfect crystal's cell has 128 sites, and meshes that are about as dense. A learned potential proposed the defect's forms and the hops between them, some of several atoms at once, from 4.5 Å into the W, where heights are negative, to 1.0 Å beyond the interface. The guest wasn't tried on the sites of the TiN or inside that, where it may lie lower. An optimiser of ours then relaxed on r²SCAN's forces the forms that might be lowest, and the forms and saddles of the lowest routes, aiming at 0.03 eV/Å, on 4 k-points and with a Gaussian smearing of 0.25 eV. Those runs had no spin. Hops in which atoms pass from site to site in a ring round the cell were left out. Each relaxed hop was traced from end to end, in steps that move no atom by more than about 0.7 Å, so a short one may have no points but its ends and its top. No frequencies were calculated. Each energy is a single point on 28 k-points, with a search for lower electronic states, extrapolated from a smearing of 0.15 eV. There the program solves a few k-points and interpolates to the rest, and the search's trials take a coarser mesh. The other methods are such single points on r²SCAN's deciding structures, on 28 k-points, scaled to their own volume of W: PBEsol (480 eV, lengths × 0.9952) and RPBE (480 eV, lengths × 1.0091). Lengths, charges and moments are r²SCAN's. A route is a chain of hops that carries H on without end, at least partly along the named direction, and its migration barrier is its highest point over that defect's lowest form. Each activation energy counts from the lowest state in its own cell, so where the interface binds the mover it can have a higher one than the crystal and still carry more. An activation energy adds the cost of forming that defect from the lowest state of H in the same cell, with the host's atoms taken from or given to the perfect crystal. H was made to travel only as an interstitial.", "known_errors": "In random cases without a gap, a second search, twice as hard and on another potential, changed the easiest direction's value by 0.03 eV on average (2% of the mean value), and by over 0.1 eV in 4 of 32, and the other direction's by 0.02 eV on average (1% of the mean value), and by over 0.1 eV in 3 of 32. In tests, mostly of metals' grain boundaries, a new search in a cell of about twice the area changed the easiest direction's value by 0.15 eV on average (8% of the mean value), and by over 0.1 eV in 7 of 12, and the other direction's by 0.13 eV on average (6% of the mean value), and by over 0.1 eV in 3 of 11. One ordered boundary or interface at 0 K isn't a real one, which is more disordered and has many routes.", "lab_check": "This sort missed its lab check, of activation energies along wires' interfaces. Differences between liners or caps were off by 0.39 eV, or 128% of their measured size. Real liners and caps are often amorphous, and ours are crystals.", "clean_interface": {"method": "r²SCAN", "surface_cells_of_wire_and_partner": [14, 13], "angle_between_their_shortest_lattice_vectors_deg": 0.8, "wire_strain_percent": 0, "partner_principal_strains_percent": [0.8, -2.2], "wire_thickness_A": 12.5, "partner_thickness_A": 8.9, "wire_atoms_in_a_full_layer": 14, "wire_atoms_added_at_the_interface": -1, "wires_outer_layers": [{"atoms": 13, "spacing_from_the_partners_first_layer_A": 1.28}], "pairs_across_the_interface": {"W-N": {"shortest_A": 2.06, "within_2.8_A": {"pairs_per_nm2": 39.2, "mean_A": 2.14}}, "W-Ti": {"shortest_A": 2.92, "within_3.86_A": {"pairs_per_nm2": 39.2, "mean_A": 3.08}}}, "work_of_separation_J_m2": 4.9, "parted_face": "The faces keep the interface's own arrangement or number of atoms, so they aren't both perfect.", "work_of_adhesion_against_a_perfect_face_J_m2": 4.57, "work_of_parting_one_layer_within_the_wire_J_m2": 6.65, "found_by": "learned potentials' searches over translations and the number of the wire's atoms, with the lowest forms relaxed in r²SCAN. The orientation and termination were chosen, and the interface was kept sharp."}, "in_the_perfect_crystal": [{"defect": "H on a site", "searched": {"PET-MAD": {"starts": 7, "forms": 2}, "r²SCAN": {"forms": 2}}, "forms": [{"form": "A", "H": {"neighbours_A": {"W": [1.87, 2.23, 2.26, 2.26, 2.28]}, "next_atom_beyond_those_A": 3.38, "Voronoi_volume_A3": 13.8, "from_the_nearest_W_site_A": 1.29, "Bader_charge_e": -0.4}, "over_the_lowest_form_eV": {"r²SCAN": 0.0}}], "lowest_form_over_the_lowest_state_of_H_here_eV": {"r²SCAN": 2.3, "PBEsol": 2.12, "RPBE": 2.0}}, {"defect": "H as an interstitial", "searched": {"PET-MAD": {"starts": 18, "forms": 1, "paths": 11}, "r²SCAN": {"forms": 1, "paths": 1}}, "forms": [{"form": "A", "H": {"neighbours_A": {"W": [1.83, 1.83, 1.84, 1.84]}, "next_atom_beyond_those_A": 2.86, "Voronoi_volume_A3": 8.8, "Bader_charge_e": -0.59}, "over_the_lowest_form_eV": {"r²SCAN": 0.0}}], "lowest_form_over_the_lowest_state_of_H_here_eV": {"r²SCAN": 0.0, "PBEsol": 0.0, "RPBE": 0.0}, "main_hops": [{"hop": 1, "between_forms": ["A", "A"], "atoms_that_move_A": [["H", 1.11]], "H_at_the_top": {"neighbours_A": {"W": [1.77, 1.77, 1.79]}, "next_atom_beyond_those_A": 2.31, "Voronoi_volume_A3": 8.9, "Bader_charge_e": -0.57}, "top_over_its_two_ends_eV": {"r²SCAN": [0.22, 0.22]}, "top_over_the_lowest_form_eV": {"r²SCAN": 0.22}}], "lowest_route_in_any_direction": {"hops_in_a_repeat": 4, "repeat_A": 3.17, "highest_hop": 1, "migration_barrier_eV": {"r²SCAN": 0.22, "PBEsol": 0.21, "RPBE": 0.2}}}], "at_the_interface": [{"defect": "H on a site", "searched": {"PET-MAD": {"starts": 43, "forms": 29}, "r²SCAN": {"forms": 4}}, "forms": [{"form": "A", "H": {"height_A": -1.88, "neighbours_A": {"W": [1.88, 1.97, 2.03]}, "next_atom_beyond_those_A": 2.68, "Voronoi_volume_A3": 13.0, "from_the_nearest_W_site_A": 1.38, "Bader_charge_e": -0.43}, "over_the_lowest_form_eV": {"r²SCAN": 0.0}}, {"form": "B", "H": {"height_A": -1.91, "neighbours_A": {"W": [1.9, 1.95, 1.99]}, "next_atom_beyond_those_A": 2.78, "Voronoi_volume_A3": 13.0, "from_the_nearest_W_site_A": 1.32, "Bader_charge_e": -0.43}, "over_the_lowest_form_eV": {"r²SCAN": 0.03}}, {"form": "C", "H": {"height_A": -1.86, "neighbours_A": {"W": [1.88, 1.99, 2.07]}, "next_atom_beyond_those_A": 2.61, "Voronoi_volume_A3": 12.9, "from_the_nearest_W_site_A": 1.44, "Bader_charge_e": -0.43}, "over_the_lowest_form_eV": {"r²SCAN": 0.06}}], "lowest_form_over_the_lowest_state_of_H_here_eV": {"r²SCAN": 0.36, "PBEsol": 0.82, "RPBE": 0.28}}, {"defect": "H as an interstitial", "searched": {"PET-MAD": {"starts": 224, "forms": 120, "paths": 850}, "r²SCAN": {"forms": 15, "paths": 13, "further_tops_looked_at": 28}}, "forms": [{"form": "A", "H": {"height_A": -1.69, "neighbours_A": {"W": [1.98, 2.03, 2.04, 2.05, 2.07, 2.35]}, "next_atom_beyond_those_A": 2.87, "Voronoi_volume_A3": 9.1, "Bader_charge_e": -0.53}, "over_the_lowest_form_eV": {"r²SCAN": 0.0}}, {"form": "B", "H": {"height_A": -1.69, "neighbours_A": {"W": [1.99, 2.0, 2.0, 2.02, 2.15, 2.41]}, "next_atom_beyond_those_A": 2.87, "Voronoi_volume_A3": 9.2, "Bader_charge_e": -0.53}, "over_the_lowest_form_eV": {"r²SCAN": 0.01}}, {"form": "C", "H": {"height_A": -1.69, "neighbours_A": {"W": [1.95, 1.96, 1.98, 2.01]}, "next_atom_beyond_those_A": 2.29, "Voronoi_volume_A3": 9.4, "Bader_charge_e": -0.54}, "over_the_lowest_form_eV": {"r²SCAN": 0.09}}, {"form": "D", "H": {"height_A": -1.33, "neighbours_A": {"W": [1.89, 1.9, 1.96, 2.01]}, "next_atom_beyond_those_A": 2.54, "Voronoi_volume_A3": 9.6, "Bader_charge_e": -0.56}, "over_the_lowest_form_eV": {"r²SCAN": 0.23}}, {"form": "E", "H": {"height_A": -2.04, "neighbours_A": {"W": [1.93, 1.97, 1.98, 1.98]}, "next_atom_beyond_those_A": 2.36, "Voronoi_volume_A3": 9.5, "Bader_charge_e": -0.47}, "over_the_lowest_form_eV": {"r²SCAN": 0.25}}, {"form": "F", "H": {"height_A": -1.27, "neighbours_A": {"W": [1.86, 1.87, 1.96, 1.97]}, "next_atom_beyond_those_A": 2.43, "Voronoi_volume_A3": 9.6, "Bader_charge_e": -0.58}, "over_the_lowest_form_eV": {"r²SCAN": 0.31}}, {"form": "G", "H": {"height_A": -1.34, "neighbours_A": {"W": [1.75, 1.83, 1.96, 2.0], "N": [2.06]}, "next_atom_beyond_those_A": 2.93, "Voronoi_volume_A3": 9.3, "Bader_charge_e": -0.55}, "over_the_lowest_form_eV": {"r²SCAN": 0.58}}], "lowest_form_over_the_lowest_state_of_H_here_eV": {"r²SCAN": 0.0, "PBEsol": 0.0, "RPBE": 0.0}, "main_hops": [{"hop": 1, "between_forms": ["C", "G"], "atoms_that_move_A": [["H", 1.8]], "H_at_the_top": {"height_A": -1.31, "neighbours_A": {"W": [1.72, 1.78, 1.87], "N": [2.08]}, "next_atom_beyond_those_A": 2.36, "Voronoi_volume_A3": 9.6, "Bader_charge_e": -0.54}, "top_over_its_two_ends_eV": {"r²SCAN": [0.53, 0.05]}, "top_over_the_lowest_form_eV": {"r²SCAN": 0.62}}, {"hop": 2, "between_forms": ["D", "F"], "atoms_that_move_A": [["H", 3.07]], "H_at_the_top": {"height_A": -1.32, "neighbours_A": {"W": [1.72, 1.77, 1.9], "N": [2.08]}, "next_atom_beyond_those_A": 2.39, "Voronoi_volume_A3": 9.6, "Bader_charge_e": -0.54}, "top_over_its_two_ends_eV": {"r²SCAN": [0.42, 0.33]}, "top_over_the_lowest_form_eV": {"r²SCAN": 0.64}}, {"hop": 3, "between_forms": ["D", "A"], "atoms_that_move_A": [["H", 3.01]], "H_at_the_top": {"height_A": -1.45, "neighbours_A": {"W": [1.77, 1.85, 1.86]}, "next_atom_beyond_those_A": 2.17, "Voronoi_volume_A3": 9.4, "Bader_charge_e": -0.53}, "top_over_its_two_ends_eV": {"r²SCAN": [0.43, 0.66]}, "top_over_the_lowest_form_eV": {"r²SCAN": 0.66}}, {"hop": 4, "between_forms": ["E", "F"], "atoms_that_move_A": [["H", 2.31]], "H_at_the_top": {"height_A": -1.37, "neighbours_A": {"W": [1.73, 1.77, 1.89], "N": [2.13]}, "next_atom_beyond_those_A": 2.55, "Voronoi_volume_A3": 9.7, "Bader_charge_e": -0.53}, "top_over_its_two_ends_eV": {"r²SCAN": [0.41, 0.35]}, "top_over_the_lowest_form_eV": {"r²SCAN": 0.66}}], "lowest_route_along_[-111]": {"hops_in_a_repeat": 6, "repeat_A": {"[-111]": 7.32, "[1-12]": 2.59}, "highest_hop": 4, "migration_barrier_eV": {"r²SCAN": 0.66, "PBEsol": 0.75, "RPBE": 0.63}}, "lowest_route_along_[1-12]": {"hops_in_a_repeat": 6, "repeat_A": {"[-111]": 7.32, "[1-12]": 2.59}, "highest_hop": 4, "migration_barrier_eV": {"r²SCAN": 0.66, "PBEsol": 0.75, "RPBE": 0.63}}}], "result": {"in the perfect crystal": {"carried_in_r²SCAN_by": "H as an interstitial", "activation_energy_eV": {"r²SCAN": 0.22, "PBEsol": 0.21, "RPBE": 0.2}}, "along [-111]": {"carried_in_r²SCAN_by": "H as an interstitial", "activation_energy_eV": {"r²SCAN": 0.66, "PBEsol": 0.75, "RPBE": 0.63}}, "along [1-12]": {"carried_in_r²SCAN_by": "H as an interstitial", "activation_energy_eV": {"r²SCAN": 0.66, "PBEsol": 0.75, "RPBE": 0.63}}, "segregation_energy_eV_negative_if_bound": {"r²SCAN": -0.68, "PBEsol": -0.76, "RPBE": -0.65}, "easiest_top_over_the_lowest_state_in_the_perfect_crystal_eV": {"r²SCAN": -0.02, "PBEsol": -0.01, "RPBE": -0.02}, "easiest_direction_less_the_perfect_crystal_eV": {"r²SCAN": 0.45, "PBEsol": 0.54, "RPBE": 0.43}, "agreement": "The methods agree on the sign. In r²SCAN, PBEsol and RPBE the activation energy is higher along the interface. They span 0.11 eV, or 20% of the largest.", "with_the_segregation_energy_counted": {"about": "That difference plus the segregation energy is the change in the activation energy of the flux of H, while it's dilute and in equilibrium with the perfect crystal. A strongly bound one soon fills its sites, and then gains less.", "easiest_direction_less_the_perfect_crystal_eV": {"r²SCAN": -0.24, "PBEsol": -0.22, "RPBE": -0.22}, "agreement": "The methods agree on the sign. In r²SCAN, PBEsol and RPBE that flux has a lower activation energy along the interface. They span 0.02 eV, or 8% of the largest."}, "log10_rates": {"about": "The common logarithm of (kT/h) exp(−E/kT), per second, with that activation energy as E. The prefactor is assumed, and entropies and correlation are left out, so it may be off by a few powers of ten.", "at_100_C": {"easiest direction": {"r²SCAN": 4.0, "PBEsol": 2.8, "RPBE": 4.4, "spread": 1.6}, "perfect crystal": {"r²SCAN": 9.9, "PBEsol": 10.1, "RPBE": 10.2, "spread": 0.3}}, "at_400_C": {"easiest direction": {"r²SCAN": 8.2, "PBEsol": 7.5, "RPBE": 8.4, "spread": 0.9}, "perfect crystal": {"r²SCAN": 11.5, "PBEsol": 11.6, "RPBE": 11.6, "spread": 0.1}}}}, "structures": {"of": "H as an interstitial, at the interface, relaxed in r²SCAN", "cell_A": [[7.3182, 2.5874, 0.0], [-1.8296, 12.9369, 0.0], [-1.0014, -1.0254, 21.429]], "interface_at_z_A": 10.71, "symbols": "W W W W W W W W W W W W W W Ti Ti Ti Ti Ti Ti Ti Ti Ti Ti Ti Ti Ti N N N N N N N N N N N N N W W W W W W W W W W W W W W W W W W W W W W W W W W W W W W W W W W W W W W W W W W W W W W W W W W W W W W W W W W W W W W W W W W W W W N N N N N N N N N N N N N Ti Ti Ti Ti Ti Ti Ti Ti Ti Ti Ti Ti Ti N N N N N N N N N N N N N Ti Ti Ti Ti Ti Ti Ti Ti Ti Ti Ti Ti Ti N N N N N N N N N N N N N H", "lowest_form_A": [[0.14, 1.27, 20.3], [2.03, 3.8, 20.24], [0.93, 6.33, 20.18], [-0.01, 8.99, 20.29], [-0.68, 11.68, 20.14], [4.75, 3.86, 20.36], [3.75, 6.35, 20.19], [2.67, 8.92, 20.18], [1.97, 11.6, 20.2], [2.92, 1.26, 20.31], [-0.76, 3.79, 20.21], [-1.88, 6.33, 20.17], [4.62, 11.54, 20.3], [3.88, 14.3, 20.14], [2.37, 3.55, 17.48], [4.05, 0.95, 17.67], [-0.59, 3.53, 17.45], [1.04, 0.9, 17.59], [0.82, 11.27, 17.5], [2.34, 8.73, 17.38], [5.38, 3.43, 17.73], [-2.15, 11.24, 17.52], [-0.59, 8.7, 17.43], [0.89, 6.17, 17.42], [3.78, 11.28, 17.46], [5.28, 8.75, 17.4], [3.82, 6.14, 17.43], [0.68, 2.84, 18.88], [0.8, 12.8, 18.81], [5.16, 5.41, 18.86], [-0.23, -0.15, 18.84], [-0.63, 10.28, 18.65], [0.98, 7.9, 18.76], [3.52, 2.85, 18.96], [3.75, 12.8, 18.76], [-2.06, 7.8, 18.64], [-0.55, 5.39, 18.8], [2.31, 10.33, 18.61], [3.89, 7.94, 18.78], [2.3, 5.41, 18.82], [0.2, 1.02, 1.09], [2.02, 3.6, 1.08], [1.05, 6.17, 1.04], [0.14, 8.74, 1.02], [-0.77, 11.38, 0.99], [4.77, 3.6, 1.11], [3.81, 6.18, 1.06], [2.87, 8.73, 1.03], [1.97, 11.36, 0.99], [2.92, 1.01, 1.07], [6.58, 6.2, 1.1], [5.61, 8.75, 1.03], [4.71, 11.33, 1.0], [3.83, 13.96, 1.03], [2.91, 12.65, 3.28], [6.58, 2.3, 3.3], [5.65, 4.9, 3.32], [4.7, 7.48, 3.3], [3.78, 10.06, 3.27], [0.17, 12.64, 3.29], [1.08, 2.31, 3.32], [0.14, 4.9, 3.3], [-0.8, 7.47, 3.28], [5.64, 12.65, 3.27], [3.83, 2.3, 3.31], [2.89, 4.9, 3.31], [1.96, 7.47, 3.28], [1.05, 10.06, 3.26], [1.98, 11.36, 5.52], [3.83, 13.95, 5.52], [4.74, 3.61, 5.53], [3.8, 6.19, 5.53], [2.87, 8.76, 5.51], [-0.75, 11.36, 5.51], [0.16, 1.01, 5.52], [-0.77, 3.61, 5.53], [5.61, 8.77, 5.52], [4.72, 11.35, 5.52], [2.91, 1.01, 5.53], [1.99, 3.61, 5.53], [1.04, 6.19, 5.53], [0.14, 8.76, 5.51], [1.03, 10.04, 7.73], [2.93, 12.67, 7.78], [3.89, 2.35, 7.75], [2.92, 4.89, 7.79], [1.92, 7.45, 7.79], [-1.68, 10.06, 7.74], [6.63, 2.35, 7.76], [5.68, 4.9, 7.78], [4.68, 7.46, 7.79], [3.74, 10.04, 7.75], [0.21, 12.69, 7.77], [1.08, 2.36, 7.74], [0.14, 4.88, 7.79], [-0.84, 7.45, 7.77], [2.57, 8.73, 10.03], [3.89, 11.26, 10.11], [2.14, 13.8, 10.14], [2.4, 3.46, 10.07], [1.04, 6.08, 10.03], [-0.4, 8.73, 10.07], [5.1, 13.83, 10.11], [5.31, 3.44, 10.08], [3.93, 6.06, 10.05], [0.82, 11.24, 10.12], [0.95, 0.85, 10.11], [-0.51, 3.45, 10.06], [5.48, 8.69, 10.02], [3.65, 13.04, 11.39], [5.37, 10.45, 11.3], [0.66, 13.03, 11.4], [2.35, 10.48, 11.32], [3.96, 7.83, 11.31], [5.36, 5.18, 11.37], [-0.69, 10.48, 11.36], [1.02, 7.84, 11.3], [2.45, 5.18, 11.35], [3.88, 2.63, 11.4], [-0.45, 5.21, 11.33], [0.96, 2.61, 11.39], [-0.48, 0.06, 11.4], [5.45, 1.8, 12.7], [5.19, 12.18, 12.61], [2.49, 1.78, 12.71], [2.23, 12.17, 12.66], [3.81, 9.59, 12.56], [5.35, 6.94, 12.61], [-0.74, 12.16, 12.68], [0.84, 9.59, 12.57], [2.42, 6.96, 12.58], [3.92, 4.35, 12.68], [-0.55, 6.98, 12.57], [0.96, 4.34, 12.65], [-0.45, 1.77, 12.7], [2.17, 13.87, 13.87], [3.75, 11.29, 13.79], [1.03, 0.92, 13.88], [0.78, 11.29, 13.82], [2.36, 8.69, 13.75], [3.88, 6.09, 13.8], [-2.19, 11.29, 13.85], [-0.6, 8.7, 13.76], [0.93, 6.1, 13.77], [2.45, 3.5, 13.86], [5.31, 8.69, 13.76], [-0.5, 3.5, 13.84], [5.39, 3.5, 13.88], [3.94, 2.64, 15.16], [3.67, 12.99, 15.07], [0.98, 2.64, 15.09], [0.72, 13.0, 15.11], [2.31, 10.4, 15.0], [3.84, 7.81, 15.03], [-0.43, 0.06, 15.14], [-0.66, 10.4, 15.03], [0.9, 7.82, 15.01], [2.39, 5.24, 15.06], [5.26, 10.41, 15.01], [-0.54, 5.23, 15.05], [5.34, 5.22, 15.08], [2.49, 1.77, 16.4], [2.24, 12.15, 16.3], [-0.49, 1.76, 16.4], [-0.72, 12.13, 16.33], [0.85, 9.56, 16.22], [2.37, 6.98, 16.23], [5.45, 1.77, 16.39], [-2.11, 9.54, 16.25], [-0.57, 6.98, 16.21], [0.91, 4.39, 16.3], [3.8, 9.56, 16.2], [5.3, 6.98, 16.26], [3.9, 4.36, 16.36], [2.43, 1.7, 9.03]], "top_of_the_easiest_route_A": [[0.14, 1.27, 20.3], [2.03, 3.8, 20.24], [0.93, 6.33, 20.18], [-0.01, 8.99, 20.29], [-0.68, 11.68, 20.14], [4.75, 3.86, 20.36], [3.75, 6.35, 20.19], [2.67, 8.92, 20.18], [1.97, 11.6, 20.2], [2.92, 1.26, 20.31], [-0.76, 3.79, 20.21], [-1.88, 6.33, 20.17], [4.62, 11.54, 20.3], [3.88, 14.3, 20.14], [2.37, 3.55, 17.48], [4.05, 0.95, 17.67], [-0.59, 3.53, 17.45], [1.04, 0.9, 17.59], [0.82, 11.27, 17.5], [2.34, 8.73, 17.38], [5.38, 3.43, 17.73], [-2.15, 11.24, 17.52], [-0.59, 8.7, 17.43], [0.89, 6.17, 17.42], [3.78, 11.28, 17.46], [5.28, 8.75, 17.4], [3.82, 6.14, 17.43], [0.68, 2.84, 18.88], [0.8, 12.8, 18.81], [5.16, 5.41, 18.86], [-0.23, -0.15, 18.84], [-0.63, 10.28, 18.65], [0.98, 7.9, 18.76], [3.52, 2.85, 18.96], [3.75, 12.8, 18.76], [-2.06, 7.8, 18.64], [-0.55, 5.39, 18.8], [2.31, 10.33, 18.61], [3.89, 7.94, 18.78], [2.3, 5.41, 18.82], [0.2, 1.01, 1.09], [2.02, 3.6, 1.08], [1.06, 6.16, 1.04], [0.14, 8.73, 1.01], [-0.77, 11.38, 0.99], [4.78, 3.6, 1.11], [3.82, 6.18, 1.06], [2.88, 8.73, 1.02], [1.98, 11.35, 0.99], [2.93, 1.01, 1.07], [6.59, 6.2, 1.1], [5.62, 8.74, 1.02], [4.71, 11.33, 0.99], [3.83, 13.96, 1.03], [2.92, 12.64, 3.28], [6.59, 2.3, 3.29], [5.66, 4.89, 3.32], [4.71, 7.47, 3.3], [3.79, 10.05, 3.26], [0.18, 12.64, 3.28], [1.09, 2.31, 3.32], [0.15, 4.89, 3.3], [-0.78, 7.47, 3.27], [5.65, 12.64, 3.26], [3.84, 2.3, 3.31], [2.9, 4.89, 3.31], [1.96, 7.47, 3.28], [1.06, 10.06, 3.26], [1.99, 11.35, 5.51], [3.83, 13.94, 5.5], [4.75, 3.6, 5.53], [3.81, 6.19, 5.54], [2.88, 8.76, 5.51], [-0.74, 11.36, 5.5], [0.18, 1.02, 5.53], [-0.75, 3.6, 5.54], [5.63, 8.76, 5.52], [4.72, 11.34, 5.5], [2.92, 1.0, 5.53], [2.0, 3.6, 5.53], [1.06, 6.18, 5.53], [0.15, 8.75, 5.5], [1.06, 10.05, 7.73], [2.95, 12.68, 7.78], [3.9, 2.33, 7.76], [2.94, 4.88, 7.8], [1.93, 7.45, 7.79], [-1.67, 10.05, 7.64], [6.64, 2.35, 7.74], [5.71, 4.9, 7.79], [4.7, 7.46, 7.79], [3.77, 10.04, 7.75], [0.24, 12.68, 7.78], [1.15, 2.32, 7.77], [0.16, 4.87, 7.79], [-0.81, 7.44, 7.76], [2.58, 8.73, 10.04], [3.85, 11.26, 10.14], [2.05, 13.83, 10.11], [2.39, 3.45, 10.07], [1.05, 6.07, 10.03], [-0.34, 8.68, 10.09], [4.97, 13.92, 10.11], [5.3, 3.45, 10.08], [3.92, 6.07, 10.05], [0.82, 11.25, 10.14], [0.94, 0.88, 10.1], [-0.51, 3.46, 10.06], [5.49, 8.71, 10.01], [3.58, 13.06, 11.4], [5.37, 10.46, 11.29], [0.63, 13.03, 11.41], [2.33, 10.48, 11.34], [3.96, 7.83, 11.31], [5.36, 5.18, 11.38], [-0.71, 10.5, 11.35], [1.05, 7.82, 11.32], [2.45, 5.2, 11.36], [3.87, 2.63, 11.4], [-0.45, 5.22, 11.33], [0.96, 2.62, 11.39], [-0.5, 0.07, 11.41], [5.44, 1.8, 12.7], [5.2, 12.18, 12.6], [2.48, 1.78, 12.71], [2.21, 12.18, 12.66], [3.81, 9.59, 12.56], [5.35, 6.94, 12.62], [-0.75, 12.16, 12.69], [0.84, 9.59, 12.57], [2.42, 6.97, 12.6], [3.91, 4.35, 12.68], [-0.55, 6.99, 12.57], [0.96, 4.35, 12.65], [-0.46, 1.76, 12.7], [2.15, 13.88, 13.88], [3.75, 11.3, 13.78], [1.02, 0.92, 13.89], [0.78, 11.3, 13.82], [2.36, 8.7, 13.76], [3.88, 6.09, 13.81], [-2.2, 11.29, 13.85], [-0.6, 8.7, 13.76], [0.93, 6.1, 13.78], [2.45, 3.51, 13.86], [5.3, 8.69, 13.76], [-0.5, 3.5, 13.84], [5.39, 3.5, 13.88], [3.94, 2.64, 15.16], [3.67, 12.99, 15.07], [0.97, 2.65, 15.09], [0.71, 13.01, 15.11], [2.3, 10.4, 15.0], [3.84, 7.82, 15.04], [-0.43, 0.06, 15.15], [-0.67, 10.4, 15.03], [0.9, 7.82, 15.02], [2.39, 5.24, 15.06], [5.26, 10.42, 15.01], [-0.54, 5.23, 15.06], [5.34, 5.23, 15.08], [2.48, 1.77, 16.4], [2.24, 12.15, 16.3], [-0.49, 1.76, 16.4], [-0.72, 12.13, 16.33], [0.84, 9.56, 16.22], [2.37, 6.98, 16.23], [5.45, 1.77, 16.39], [-2.11, 9.54, 16.25], [-0.57, 6.98, 16.21], [0.91, 4.39, 16.3], [3.8, 9.57, 16.2], [5.3, 6.98, 16.26], [3.9, 4.36, 16.37], [-1.32, 10.12, 9.34]]}, "run_times": ["search for forms and paths on the learned potential PET-MAD, 21 runs (128 to 175 atoms): 1 to 2,750 s each on 8 vCPUs (AMD EPYC, AMD EPYC 9755, AMD EPYC 9845, Intel Xeon).", "search for forms and paths on the learned potential PET-MAD (175 atoms): 10,577 s on 16 vCPUs (AMD EPYC 9755).", "force constants on the learned potential PET-MAD, from which DFT's optimiser starts, 11 runs (174 to 175 atoms): 46 to 251 s each on 8 vCPUs (AMD EPYC 9755).", "r²SCAN relaxations of forms, paths and saddles in the DFT code, 18 runs (174 to 175 atoms): 12 to 197 s each on one H100.", "r²SCAN single point, with a search for lower electronic states, in the DFT code, 17 runs (128 to 175 atoms): 36 to 57 s each on one H100.", "PBEsol stresses of the perfect crystal, for its lattice, in the DFT code (1 atoms): 4 s on 16 vCPUs (AMD EPYC).", "PBEsol single point, with a search for lower electronic states, in the DFT code, 6 runs (174 to 175 atoms): 26 to 37 s each on one H100.", "RPBE stresses of the perfect crystal, for its lattice, in the DFT code (1 atoms): 5 s on 16 vCPUs (AMD EPYC).", "RPBE single point, with a search for lower electronic states, in the DFT code, 6 runs (174 to 175 atoms): 27 to 31 s each on one H100.", "r²SCAN single point, with a search for lower electronic states, in the DFT code, 2 runs (128 to 174 atoms): 710 to 3,331 s each on 16 vCPUs (Intel Xeon).", "PBEsol single point, with a search for lower electronic states, in the DFT code, 5 runs (128 to 174 atoms): 151 to 783 s each on 16 vCPUs (AMD EPYC 9755, Intel Xeon).", "RPBE single point, with a search for lower electronic states, in the DFT code, 5 runs (128 to 174 atoms): 161 to 535 s each on 16 vCPUs (AMD EPYC, Intel Xeon).", "r²SCAN relaxations of forms, paths and saddles in the DFT code, 3 runs (128 to 129 atoms): 517 to 1,057 s each on 8 vCPUs (AMD EPYC 9755)."]}